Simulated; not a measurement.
{"formula": "Ti2Rh5As", "space_group": "Pbam", "property": "band gap", "method": {"name": "HSE06, without phonons or spin–orbit coupling", "program": "dft", "known_error": "In our tests HSE06 closed several narrow gaps, of up to 0.3 eV, and an optical one of 0.75 eV. A zero can also be false where the real crystal has a lower symmetry."}, "values": {"band_gap_eV": 0.0}, "structure": {"cell": {"a": 5.423, "b": 10.526, "c": 3.934}, "sites": [["Ti", "4g", 0.1707, 0.1438, 0], ["Rh", "2b", 0, 0, 0.5], ["Rh", "4g", 0.1914, 0.3924, 0], ["Rh", "4h", 0.0723, 0.7418, 0.5], ["As", "2d", 0, 0.5, 0.5]], "relaxed_in": "r²SCAN", "starting_structure": "a calculated one from the Alexandria database"}, "ground_state": {"method": "r²SCAN", "program": "dft", "energy_above_hull_meV_per_atom": 0, "band_gap_eV": 0.0, "magnetic_order": "none"}, "notes_on_the_results": {"notes": ["The valence and conduction bands overlap, by at least 0.35 eV."]}, "run_times": {"this_property": ["HSE06 single point with band energies (16 atoms, 64 k-points, bands at 9 k-points): 69 s on 16 vCPUs (Intel Xeon)."]}}